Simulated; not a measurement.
{"formula": "C15H24Cl2FeN24O8", "space_group": "R3", "property": "refractive index and optical absorption", "method": {"name": "r²SCAN+rVV10 by independent particles, moved to HSE06's gap, without excitons, local fields, phonons or spin–orbit coupling", "program": "dft"}, "notes": ["The onsets share the error of HSE06's gap. In our tests on eight compounds of Cr, Fe, Co or Ni without moments, HSE06's gap was always wider than the measured one, by 0.5 to 2.3 eV, about as much as it lay above plain r²SCAN's.", "The remaining notes are on the crystal's structure and ground state.", "The gap in r²SCAN+rVV10 is typically 20 to 30% too narrow, by our tests."], "caution": "Some of these results are doubtful; see the notes after them.", "values": {"refractive_index_at_long_wavelengths": 1.69, "electronic_permittivity": 2.87, "refractive_index_at_589_nm": 1.72, "birefringence_at_long_wavelengths": 0.008, "birefringence_at_589_nm": 0.005, "abbe_number": 35, "onset_of_direct_absorption_at_1_per_μm_eV": 4.27, "onset_above_band_gap_eV": 0.0, "onset_of_direct_absorption_at_10_per_μm_eV": 4.31, "direct_absorption_at_589_nm_per_μm": 0, "efficiency_of_an_ideal_solar_cell_0.5_μm_thick_by_direct_absorption_percent": 0.0}, "structure": {"cell": {"a": 11.263, "c": 19.298}, "sites": [["Fe", "3a", 0, 0, 0.0047], ["C", "9b", 0.0405, 0.7534, 0.4824], ["C", "9b", 0.0531, 0.5412, 0.6085], ["C", "9b", 0.1395, 0.3631, 0.2019], ["C", "9b", 0.1336, 0.3836, 0.731], ["C", "9b", 0.1946, 0.1426, 0.51], ["O", "3a", 0, 0, 0.2542], ["O", "3a", 0, 0, 0.7781], ["O", "9b", 0.0307, 0.1341, 0.3547], ["O", "9b", 0.1312, 0.1089, 0.6776], ["N", "9b", 0.0014, 0.3775, 0.4484], ["N", "9b", 0.0172, 0.8658, 0.9474], ["N", "9b", 0.0559, 0.2791, 0.1444], ["N", "9b", 0.0742, 0.6845, 0.5362], ["N", "9b", 0.0812, 0.1898, 0.1148], ["N", "9b", 0.1053, 0.7557, 0.8929], ["N", "9b", 0.1446, 0.0068, 0.0634], ["N", "9b", 0.1932, 0.7411, 0.5678], ["H", "9b", 0.0122, 0.4992, 0.3626], ["H", "9b", 0.01, 0.4495, 0.6394], ["H", "9b", 0.0395, 0.5161, 0.9068], ["H", "9b", 0.0209, 0.6744, 0.1072], ["H", "9b", 0.0326, 0.5292, 0.13], ["H", "9b", 0.0845, 0.4109, 0.2238], ["H", "9b", 0.1364, 0.0725, 0.4681], ["H", "9b", 0.1261, 0.1239, 0.5538], ["Cl", "3a", 0, 0, 0.3286], ["Cl", "3a", 0, 0, 0.7036]], "relaxed_in": "r²SCAN+rVV10", "starting_structure": "a measured one from the Crystallography Open Database"}, "ground_state": {"method": "r²SCAN+rVV10", "program": "dft", "energy_above_hull_meV_per_atom": 527, "magnetic_order": "none"}, "notes_on_the_results": {"notes": ["The shift to HSE06's gap, of 1.56 eV, is probably set by d or f levels. It would then be false for the other transitions, and this spectrum far from the real one.", "Every transition is moved up by 1.56 eV, which makes the least direct gap 4.27 eV, as in HSE06. That is also its band gap.", "The transition across r²SCAN+rVV10's least direct gap, at Γ, is weak: its Kane energy 2|p|²/m is 0.15 eV, as a mean over polarisations (0.00 across c and 0.45 along c). The first transition at that point whose mean Kane energy is 1 eV or more lies 2.81 eV higher. But absorption is strong just above that gap, so the transition across the least direct gap doesn't describe the edge.", "The polarisations' onsets lie close together: their spread, from where one reaches 1 per μm to where all do, is 0.04 eV.", "Up to 11 eV, the mean ε₂, smoothed by 0.1 eV, has peaks of 1.4 at 4.6 eV, 0.64 at 5.6 eV, 2.8 at 7.3 eV and 3.1 at 8.6 eV.", "If this gap lies between the filled and the empty d levels of Fe, HSE06 may overstate it, since in pyrite it sets such levels over 1 eV farther apart than GW does (Zhang and Jiang, 2021, Front. Chem. 9, 747972). The onsets would then be too high, and the index too low.", "The remaining notes are on the crystal's structure and ground state.", "Its volume ends 8% smaller than in the measured structure from which it began.", "An atom of Fe has a shortest bond of 1.95 Å, against 2.20 in the starting structure. So it may have ended in a lower spin state than the real crystal's, and then the structure, moments and gap aren't the real one's."], "on_the_method": {"known_error": "In our test on pyrite, in which so large a shift was set by d levels, this method put the edge of absorption over 1 eV too high."}}, "run_times": {"this_property": ["HSE06 single point with band energies (74 atoms, 3×3×3 k-mesh, bands at 3 k-points): 75 s on 32 vCPUs (AMD EPYC).", "r²SCAN+rVV10 single point with independent-particle optics (74 atoms, 3×3×3 k-mesh, 320 bands, k·p interpolation between the k-points): 56 s on 16 vCPUs (AMD EPYC).", "r²SCAN+rVV10 single point with independent-particle optics (74 atoms, 3×3×3 k-mesh, 1 k-point for the optics, 107 empty bands): 49 s on 16 vCPUs (AMD EPYC).", "Together these used 68 vCPU-minutes."]}}